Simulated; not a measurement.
{"formula": "GeVF5", "space_group": "C2/c", "property": "effective masses", "method": {"name": "r²SCAN+U without spin–orbit coupling or phonons, as the bare bands' conductivity masses, averaged over each edge's carriers at 300 K", "program": "The DFT code and BoltzTraP2 26.3.1"}, "notes": ["A carrier's mass is the harmonic mean over directions.", "The distance to the next band is the least at one k-point, among the states within 0.1 eV of the edge.", "A density-of-states mass is that of one band with both spins which would hold as many carriers.", "The moments are held in their order, which a real crystal may have lost at 300 K. Another order, even of nearly the same energy, can halve or double a heavy mass.", "Values are capped at 50 mₑ. A heavier mass is only rough, and the interpolation's noise can make it far too light.", "These masses can depend strongly on the U, and with the same U two codes differed by a quarter in one of our tests. Real carriers in such a crystal may hop as small polarons, which are left out.", "Coordinates of k are in the reciprocal axes of the conventional cell.", "The remaining notes are on the crystal's structure and ground state.", "In our tests on five chlorides and bromides, the gap in r²SCAN with a U was up to 1.5 eV too narrow. We have tested no fluoride, whose gap may be several eV too narrow.", "r²SCAN+U can choose the wrong magnetic order, or give one to a crystal that really has none."], "caution": "Some of these results are doubtful; see the notes after them.", "values": {"electron_mass_mₑ": 7.4, "electron_masses_by_direction_mₑ": {"along c": 2.5, "normal to the bc plane": "over 50", "along b": "over 50"}, "electron_density_of_states_mass_mₑ": 13, "effective_density_of_conduction_states_at_300_K_per_cm3": 1.2e+21, "conduction_bottom_at": "Γ", "distance_to_the_next_conduction_band_of_its_spin_eV": 0.26, "distance_to_the_conduction_bottom_of_the_other_spin_eV": 1.24, "hole_mass_mₑ": 4.3, "hole_masses_by_direction_mₑ": {"at 11° from the normal to the bc plane": 1.8, "along b": 9.4, "at 11° from c": 22}, "hole_density_of_states_mass_mₑ": 6.0, "effective_density_of_valence_states_at_300_K_per_cm3": 3.7e+20, "valence_top_at": "near k = (0.74, 0, −0.52)", "distance_to_the_next_valence_band_of_its_spin_eV": 0.03, "distance_to_the_valence_top_of_the_other_spin_eV": 1.14}, "structure": {"cell": {"a": 7.805, "b": 7.132, "c": 7.359, "beta": 105.58}, "sites": [["Ge", "4e", 0, 0.4525, 0.25], ["V", "4a", 0, 0, 0], ["F", "4e", 0, 0.9135, 0.25], ["F", "8f", 0.0716, 0.2586, 0.1087], ["F", "8f", 0.2417, 0.0687, 0.5486]], "relaxed_in": "r²SCAN+U (U = 1 eV on V)", "starting_structure": "a calculated one from the Alexandria database"}, "ground_state": {"method": "r²SCAN+U", "program": "dft", "energy_above_hull_meV_per_atom": 35, "magnetic_order": "ferromagnetic", "kind_of_order_is_decided_in_this_method": false}, "notes_on_the_results": {"notes": ["Electrons, whose edge lies at Γ: 2.47 mₑ along c, 630 normal to the bc plane and 1400 along b, with a harmonic mean of 7.37. Their density-of-states mass, that of one band with both spins which would hold as many carriers as all their valleys do, is 13.3 mₑ. At the edge's own wavevector, the next band of its spin lies 0.46 eV higher. Among the states within 0.1 eV of the edge, that vertical distance falls to about 0.26 eV. The other spin's edge lies about 1.24 eV higher.", "HSE06 puts the valence top near k = (0.67, 0, −0.33), so the holes' masses may differ from these.", "The gap of these bands, 1.40 eV, is well under HSE06's, 3.08, but HSE06 can overstate the gaps of such compounds, so either may be the nearer.", "The remaining notes are on the crystal's structure and ground state.", "The magnetic order is undecided, since the lowest states are too close to rank with confidence.", "The gap depends on the order: in r²SCAN+U and on the same k-points, another state, with opposed spins and no net moment, has a gap that is 0.10 eV wider."], "on_the_method": {"known_error": "We have no test on magnets or on bands as narrow as its electrons' and holes', whose masses depend strongly on the functional and the U, and whose real carriers often hop as small polarons."}}, "run_times": {"this_property": ["r²SCAN+U single point with band energies, 6 runs (14 atoms, 240 k-points, spin-polarised): from 12 s (bands at 2 k-points) to 36 s (bands at 320 k-points) on 16 vCPUs (AMD EPYC), summing to 2.4 min.", "BoltzTraP2, band interpolation and Boltzmann transport (14 atoms, 5 bands, 611 irreducible k-points): 13 s on 4 vCPUs (AMD EPYC).", "Together these used 39 vCPU-minutes."]}}